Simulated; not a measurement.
{"formula": "MnAsS", "space_group": "P2_1/c", "property": "relaxed structure and formation energy", "method": {"name": "r²SCAN", "program": "dft", "known_error": "On magnetic metals in our tests, it missed measured formation enthalpies by 0.08 eV per atom and volumes by 2% on average. Its competing phases and elements may have used any of our builds. Put on one zero, their energies agreed within 0.13 meV per atom in nine of ten, but about one magnetic run in fifty ended in another state."}, "notes": ["A learned potential took the relaxation's first steps, and DFT finished it. No distortion of lower symmetry was looked for, except any that an order of spins or orbitals brings, so the crystal may be unstable against one.", "The hull is built from a list of measured and predicted phases of these elements, in the same method. Most of those were relaxed by a learned potential and then loosely by DFT, which in a few left the potential's cell as it was.", "In our tests the cohesive energies of 22 transition metals missed by 0.4 eV per atom on average, and a compound carries its elements' errors in proportion.", "The states at the Fermi level are averaged over about 0.1 eV.", "r²SCAN can give a metal moments that are too large, or that the real one lacks, and can choose the wrong order.", "r²SCAN's large moments on Mn made several metals' volumes over 5% too large in our tests."], "caution": "Some of these results are doubtful; see the notes after them.", "values": {"formation_energy_eV_per_atom": -0.516, "energy_above_hull_meV_per_atom": 231, "cohesive_energy_eV_per_atom": 3.53, "band_gap_eV": 0.0, "states_at_fermi_level_per_eV_per_atom": 0.32, "unenhanced_sommerfeld_coefficient_mJ_per_K2_per_mol_of_atoms": 0.75, "density_g_per_cm3": 4.72, "volume_Å3_per_atom": 18.98, "magnetic_order": "antiferromagnetic", "kind_of_order_is_decided_in_this_method": false, "net_moment_μB_per_formula_unit": 0.0, "dimensions_of_bonding": 3, "is_polar": false, "nearest_neighbours_Å": {"As–S": 2.29, "Mn–S": 2.45}, "neighbours": {"Mn": "3 S (1 at 2.45, 1 at 2.49 and 1 at 2.52 Å) and 3 As (1 at 2.59, 1 at 2.60 and 1 at 2.62 Å) [MnS₃As₃ octahedron, angles 79 to 96°]", "As": "1 S at 2.29 Å and 3 Mn (1 at 2.59, 1 at 2.60 and 1 at 2.62 Å)", "S": "1 As at 2.29 Å and 3 Mn (1 at 2.45, 1 at 2.49 and 1 at 2.52 Å)"}, "shortest_distances_of_other_pairs_Å": {"Mn–Mn": 3.47}, "lowest_mixture_of_other_formulas": [{"formula": "MnS", "space_group": "F-43m", "share_of_atoms": 0.667, "formation_energy_eV_per_atom": -1.12, "structure_is_from": "the Materials Project"}, {"formula": "As", "share_of_atoms": 0.333}], "energy_above_that_mixture_meV_per_atom": 231}, "structure": {"cell": {"a": 6.141, "b": 6.208, "c": 6.192, "beta": 105.3}, "sites": [["Mn", "4e", 0.2292, 0.0093, 0.2341], ["As", "4e", 0.3489, 0.6199, 0.1482], ["S", "4e", 0.1636, 0.1068, 0.8313]], "relaxed_in": "r²SCAN", "before_relaxation": {"source": "a calculated one from the Alexandria database", "space_group": "P2_1/c", "cell": {"a": 5.835, "b": 5.745, "c": 5.872, "beta": 114.2}, "sites": [["Mn", "4e", 0.2027, 0.0045, 0.1926], ["As", "4e", 0.3562, 0.6319, 0.1334], ["S", "4e", 0.1563, 0.1322, 0.8241]]}}, "notes_on_the_results": {"notes": ["Through its 3 S, Mn shares an edge with 1 Mn, and corners with 4 Mn (Mn–S–Mn 117 to 118°). That count leaves out As.", "The formation energy is relative to antiferromagnetic δ-Mn (lower in r²SCAN than its usual form), black As (not its usual form) and orthorhombic S₈.", "Another structure of this formula, one built by analogy with a form of CoAsS, in space group Pca2_1, lies 22 meV per atom below the crystal. That structure has a formation energy of −0.538 eV per atom and 18.8 Å³ per atom, and is listed with 12 atoms in its primitive cell. On its own mesh of k-points, that structure's gap is zero in r²SCAN (a full calculation may find another magnetic order, and a gap that differs by about 1 eV).", "The MnS in the mixture lies 45 meV per atom below its usual form, which is in space group Fm-3m (COD 9008675).", "The magnetic order is undecided, since the lowest states are too close to rank with confidence.", "Against the structure on which the magnetic orders were first compared, the lowest one's relaxation strains the crystal by up to 2.2% and shifts atoms by up to 0.06 Å."]}, "run_times": {"relaxation_and_ground_state": ["The learned potential PET-OMat, first guess at the structure, which DFT may not use (12 atoms): 9 s on 4 vCPUs (AMD EPYC).", "r²SCAN single point, 2 runs (12 atoms): 22 s (48 k-points, spin-polarised) and 26 s (240 k-points, light settings) on 4 vCPUs (Intel Xeon).", "r²SCAN single point, 42 runs (spin-polarised): from 7 s (12 atoms, 240 k-points, light settings) to 67 s (24 atoms, 144 k-points, light settings) on 16 vCPUs, summing to 11 min.", "r²SCAN relaxation, 16 runs (spin-polarised): from 11 s (12 atoms, 90 k-points, 3 steps) to 2.7 min (24 atoms, 120 k-points, 12 steps) on 16 vCPUs, summing to 14 min.", "r²SCAN single point (12 atoms, 240 k-points, spin-polarised, light settings): 77 s on 16 vCPUs (AMD EPYC).", "r²SCAN single point with band energies (24 atoms, 196 k-points, bands at 181 k-points, spin-polarised): 64 s on 16 vCPUs (AMD EPYC).", "Together these used 7.5 vCPU-hours."]}}